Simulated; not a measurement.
{"property": "hyperfine couplings of a paramagnetic defect, as ESR and ENDOR would see them", "host": "zinc-blende GaAs", "formula": "GaAs", "defect": "an interstitial Rh", "symbol": "Rh_i", "charge": 1, "spin_S": "1", "method": "Every coupling is calculated by DFT, and not measured, in the plane-wave PAW program VASP 6.6.1 (a patched build), with the tensors as in Szász, Hornos, Marsman and Gali (Phys. Rev. B 88, 075202). Each is under its method's name: the screened hybrid HSE06; DD-PBE0, an unscreened hybrid with a share of 1/ε∞ = 0.086 of exact exchange (with ε∞ from r²SCAN in our DFT code); the meta-GGA r²SCAN; or the GGA PBEsol. With less exact exchange a trapped carrier tends to spread further. The cell has 216 sites, on r²SCAN's lattice from our DFT code, with one mean-value k-point, a cutoff of 400 eV and the PAW files As_GW, Ga_GW and Rh_sv_GW. The starting structure and the spin came from an earlier search over sites, shapes and spins, in r²SCAN and HSE06 in our DFT code. HSE06 relaxed it at that spin, aiming at forces under 0.05 eV/Å. Each method was then made self-consistent at that one structure and spin, from HSE06's orbitals. To show the one k-point's error, which is probably smaller in the hybrids, PBEsol was also run on a 2×2×2 Monkhorst–Pack mesh. The contact term includes VASP's perturbative term for the core's polarisation at Rh, which VASP finds with a GGA's potential in every method. It leaves out the frozen core's polarisation at As and Ga. No quadrupole coupling is given for Ga, as the field gradient there depends too much on the PAW file or on spin–orbit coupling. No zero-field splitting is given, since this method can't give one for spins on heavier atoms or on separate anions. The calculation is scalar-relativistic, with no spin–orbit coupling, and so has no g shift and no orbital term. It has no vibrations either. Nuclear spins, moments and abundances are from EasySpin's table, after Stone (IAEA INDC(NDS)-0658 and 0650).", "lab_check": "For transition-metal guests' own nuclei, the method missed its check against 28 measured couplings: HSE06's median error in a coupling's size was 39%, with 8 within 30%. DD-PBE0's was 39%, r²SCAN's 51% and PBEsol's 48%. Even the 16 d³ and d⁵ ions of V to Fe, which have little orbital moment, were all too small in size in HSE06, by 30 to 57%. The 5 d⁷ and d⁸ ions of Co, Ni and Cu, whose orbital term is left out, were all too large, by 15 to 216%. For nuclei other than transition-metal guests' own, the method passed its check against 73 measured couplings of 45 centres: HSE06's median error in a coupling's size was 7%, with 65 within 30%. DD-PBE0's was 7%, r²SCAN's 10% and PBEsol's 19%. HSE06's median error in 16 measured quadrupole couplings' sizes was 8%, and 58 of 71 centres had the point group of their source's model. Signs weren't checked, and many of the measured values were read from abstracts or from others' tables. Another 8 measured centres have no finished calculation.", "known_error": "In tests in HSE06 on a few centres, the largest coupling of the atom with the most spin changed by up to 7% in a cell twice as large (5 centres, in SiC, AlN, Si₃N₄ and HfO₂), by up to 3% with a higher cutoff and finer grids (9 centres), and by under 1% when relaxed further (10). In the first two of those tests, weaker couplings changed by up to 11% and 6%. All of those were at the Γ point. For five more centres in smaller cells of InGaZnO₄, In₂O₃ and ZnO, three of them at a mean-value point, the higher cutoff and finer grids changed none by over 4%. In narrower gaps the spin reaches further, and the errors are larger: for Se⁺ in Si, in PBEsol, 512 sites on a mesh changed the nearest Si's coupling by about 20%, and a weaker one by over a factor of two. Each PAW file was tested on a few small radicals or free ions, against all-electron X2C in PySCF in the same functional, with the coupling's operator by our own code. Each isotope below has VASP's error in a for the worst test with s-like spin, and for the worst with pure p or d spin, whose a comes from polarisation alone, where there was such a test. Those errors are percentages of the all-electron HSE06 value, and a positive one lies on the side away from zero. With p or d spin, much of r²SCAN's and PBEsol's difference from HSE06 in a is this error in the core's treatment, so b and the atoms' spins compare the functionals more fairly. The field gradients weren't tested in that way. Quadrupole couplings of B, Zn, Ga, Ge and In may be somewhat off. Searching 47 defects again, with three times the random moves, found a state that was over 0.1 eV lower at 5 of their 154 stable charges (3%), all in oxides.", "definitions": "Couplings are for H = S·A·I, with the state's whole spin S, and include the sign of the isotope's magnetic moment. The isotropic part a is the contact term. The axial part b is half of the dipolar principal value of largest size, so an axial tensor has a + 2b along its axis and a − b across it. At g = 2, 28.0 MHz splits a line by 1 mT. Vzz is the electric field gradient's principal value of largest size, and η is |Vxx − Vyy|/|Vzz|. In the methods other than HSE06, b and Vzz are from the principal values whose axes lie nearest to HSE06's. An atom's spin is the net spin, in electrons, of all the space that is nearer to it than to any other atom, so a vacancy's is shared among its neighbours. The parts by angular momentum are those within its PAW sphere, which misses much of a diffuse orbital and can take in some of a neighbour's. Places are in Å from the defect's middle. They and the axes are in the Cartesian frame of the primitive cell below. A small v is a vacancy.", "notes": ["Spin lies in the d shell of Rh. Except in high-spin d⁵ and octahedral d³, the missing orbital term can change its couplings by up to a factor of three, or even their sign."], "structure_in_HSE06": {"in_words": "One Rh lies between the sites, with 4 Ga at 2.59 Å and 6 As at 2.84 Å.", "atoms_as_element_x_y_z_spin": ["Rh 0.00 0.00 0.00 1.26", "Ga -1.49 -1.49 1.50 0.02", "Ga 1.50 -1.49 -1.49 0.02", "Ga -1.49 1.50 -1.50 0.02", "Ga 1.50 1.50 1.49 0.02", "As 0.00 -2.84 0.00 0.04", "As -2.84 0.00 0.00 0.04", "As 0.00 0.00 2.84 0.04", "As 0.00 0.00 -2.84 0.04", "As 0.00 2.84 0.00 0.04", "As 2.84 0.00 0.00 0.04"]}, "spin_on_all_atoms_by_element": {"HSE06": {"As": 0.42, "Ga": 0.32, "Rh": 1.26}, "DD-PBE0": {"As": 0.55, "Ga": 0.36, "Rh": 1.09}, "r²SCAN": {"As": 0.49, "Ga": 0.35, "Rh": 1.16}, "PBEsol": {"As": 0.64, "Ga": 0.4, "Rh": 0.96}, "PBEsol on the mesh": {"As": 0.64, "Ga": 0.4, "Rh": 0.96}}, "isotopes": {"¹⁰³Rh": {"I": "1/2", "γ/2π_MHz/T": -1.348, "natural_abundance_percent": 100.0, "tests_on_radicals": {"with pure d spin": {"all_electron_a_in_HSE06_MHz": 95.3, "VASP's_error_percent": {"HSE06": 2, "r²SCAN": 7, "PBEsol": 1}}}}, "⁷⁵As": {"I": "3/2", "γ/2π_MHz/T": 7.315, "Q_barn": 0.314, "natural_abundance_percent": 100.0, "tests_on_radicals": {"with s-like spin": {"all_electron_a_in_HSE06_MHz": 1127, "VASP's_error_percent": {"HSE06": 2, "r²SCAN": -3, "PBEsol": 3}}, "with pure p spin": {"all_electron_a_in_HSE06_MHz": -25.0, "VASP's_error_percent": {"HSE06": 43, "r²SCAN": 218, "PBEsol": -30}}, "VASP's_error_in_b_in_HSE06_percent": 1}}, "⁶⁹Ga": {"I": "3/2", "γ/2π_MHz/T": 10.248, "Q_barn": 0.171, "natural_abundance_percent": 60.108, "tests_on_radicals": {"with s-like spin": {"all_electron_a_in_HSE06_MHz": 1783, "VASP's_error_percent": {"HSE06": 1, "r²SCAN": -4, "PBEsol": 1}}, "with pure p spin": {"all_electron_a_in_HSE06_MHz": -310, "VASP's_error_percent": {"HSE06": 6, "r²SCAN": 39, "PBEsol": 2}}, "VASP's_error_in_b_in_HSE06_percent": 3}}}, "about_the_shells": "No symmetry was imposed on the runs. The approximate point group has those of the crystal's operations that keep the nearby atoms within 0.07 Å (0.2 Å in a flexible network, if its bonds match), and the main spins and their couplings within 15%, in HSE06 or on a mesh if one was run. Spins and tensors are averaged over it, since the supercell and its k-point often have less symmetry than the defect. Where they split like nuclei by more than that, the group found is too low. A shell is the nuclei of one element that lie about as far from the defect's middle and whose principal values match within about 5% of the largest, by symmetry or by chance. Its values are their mean, and its place, neighbours and axis are those of one of them. Only the defect's own atoms, those with the most spin and the most strongly coupled are given, and none that lies nearly as close to the defect's image in the next cell. The values are for one frozen structure, whose spin can be gathered on fewer atoms than ESR finds. A real centre that hops or tunnels between like distortions shows their average, and one on another of the host's sites may differ.", "approximate_point_group": "Td", "shells": [{"nucleus": "¹⁰³Rh", "count": 1, "role": "the defect's own and the one with the most spin in HSE06", "place_Å": "0.00 0.00 0.00", "neighbours": "4 Ga at 2.59 Å and 6 As at 2.84 Å", "spin_on_each_atom": {"HSE06": 1.261, "DD-PBE0": 1.092, "r²SCAN": 1.162, "PBEsol": 0.956, "PBEsol on the mesh": 0.956}, "spin_in_its_sphere_in_HSE06": {"s": 0.003, "p": -0.002, "d": 1.229}, "isotropic_a_MHz": {"HSE06": 45.5, "DD-PBE0": 32.7, "r²SCAN": 50.7, "PBEsol": 20.8, "PBEsol on the mesh": 20.8}, "core's_part_of_a_in_HSE06_MHz": 12.1, "axial_b_MHz": {"HSE06": 0.0, "DD-PBE0": 0.0, "r²SCAN": 0.0, "PBEsol": 0.0, "PBEsol on the mesh": 0.0}, "principal_values_in_HSE06_MHz": [45.5, 45.5, 45.5]}, {"nucleus": "⁷⁵As", "count": 6, "place_Å": "0.00 0.00 -2.84", "from_the_nearest_atom_with_the_most_spin_Å": 2.84, "neighbours": "4 Ga at 2.47 to 2.51 Å and 1 Rh at 2.84 Å", "spin_on_each_atom": {"HSE06": 0.043, "DD-PBE0": 0.052, "r²SCAN": 0.046, "PBEsol": 0.056, "PBEsol on the mesh": 0.056}, "spin_in_its_sphere_in_HSE06": {"s": 0.006, "p": 0.021, "d": 0.002}, "isotropic_a_MHz": {"HSE06": 69.2, "DD-PBE0": 65.1, "r²SCAN": 69.5, "PBEsol": 63.9, "PBEsol on the mesh": 64.0}, "axial_b_MHz": {"HSE06": 9.07, "DD-PBE0": 10.2, "r²SCAN": 9.74, "PBEsol": 10.3, "PBEsol on the mesh": 10.3}, "principal_values_in_HSE06_MHz": [87.3, 60.4, 59.8], "axis_of_b_in_HSE06": "0.00 0.00 1.00", "quadrupole_coupling_eQVzz/h_MHz": {"HSE06": 53.6, "DD-PBE0": 59.2, "r²SCAN": 54.9, "PBEsol": 61.3, "PBEsol on the mesh": 61.3}, "η_in_HSE06": 0.2}, {"nucleus": "⁶⁹Ga", "count": 12, "place_Å": "1.44 -4.25 1.43", "from_the_nearest_atom_with_the_most_spin_Å": 4.71, "neighbours": "4 As at 2.44 to 2.47 Å", "spin_on_each_atom": {"HSE06": 0.016, "DD-PBE0": 0.017, "r²SCAN": 0.016, "PBEsol": 0.018, "PBEsol on the mesh": 0.018}, "spin_in_its_sphere_in_HSE06": {"s": 0.003, "p": 0.009, "d": 0.001}, "isotropic_a_MHz": {"HSE06": 23.5, "DD-PBE0": 24.9, "r²SCAN": 24.9, "PBEsol": 26.9, "PBEsol on the mesh": 26.9}, "axial_b_MHz": {"HSE06": 2.23, "DD-PBE0": 2.36, "r²SCAN": 2.39, "PBEsol": 2.3, "PBEsol on the mesh": 2.3}, "principal_values_in_HSE06_MHz": [27.9, 21.4, 21.1], "axis_of_b_in_HSE06": "0.62 -0.49 0.62"}, {"nucleus": "⁶⁹Ga", "count": 4, "place_Å": "1.50 1.50 1.49", "from_the_nearest_atom_with_the_most_spin_Å": 2.59, "neighbours": "4 As at 2.41 to 2.51 Å and 1 Rh at 2.59 Å", "spin_on_each_atom": {"HSE06": 0.018, "DD-PBE0": 0.021, "r²SCAN": 0.021, "PBEsol": 0.022, "PBEsol on the mesh": 0.021}, "spin_in_its_sphere_in_HSE06": {"p": 0.021, "d": -0.002}, "isotropic_a_MHz": {"HSE06": -3.82, "DD-PBE0": -5.39, "r²SCAN": 3.28, "PBEsol": -4.91, "PBEsol on the mesh": -4.88}, "axial_b_MHz": {"HSE06": -2.89, "DD-PBE0": -2.92, "r²SCAN": -3.15, "PBEsol": -2.75, "PBEsol on the mesh": -2.74}, "principal_values_in_HSE06_MHz": [-9.61, -0.93, -0.93], "axis_of_b_in_HSE06": "0.58 0.58 0.58"}, {"nucleus": "⁷⁵As", "count": 24, "place_Å": "2.84 0.00 -5.67", "from_the_nearest_atom_with_the_most_spin_Å": 6.34, "neighbours": "4 Ga at 2.45 to 2.46 Å", "spin_on_each_atom": {"HSE06": 0.005, "DD-PBE0": 0.007, "r²SCAN": 0.006, "PBEsol": 0.008, "PBEsol on the mesh": 0.008}, "spin_in_its_sphere_in_HSE06": {"p": 0.003}, "isotropic_a_MHz": {"HSE06": 4.19, "DD-PBE0": 4.45, "r²SCAN": 4.96, "PBEsol": 4.98, "PBEsol on the mesh": 5.0}, "axial_b_MHz": {"HSE06": 0.97, "DD-PBE0": 1.26, "r²SCAN": 1.2, "PBEsol": 1.48, "PBEsol on the mesh": 1.48}, "principal_values_in_HSE06_MHz": [6.13, 3.27, 3.16], "axis_of_b_in_HSE06": "-0.62 0.33 0.71", "quadrupole_coupling_eQVzz/h_MHz": {"HSE06": 3.6, "DD-PBE0": 3.59, "r²SCAN": 3.5, "PBEsol": 3.62, "PBEsol on the mesh": 3.6}, "η_in_HSE06": 0.83}, {"nucleus": "⁶⁹Ga", "count": 24, "place_Å": "4.26 -7.08 1.42", "from_the_nearest_atom_with_the_most_spin_Å": 8.39, "neighbours": "4 As at 2.45 to 2.46 Å", "spin_on_each_atom": {"HSE06": 0.002, "DD-PBE0": 0.002, "r²SCAN": 0.002, "PBEsol": 0.003, "PBEsol on the mesh": 0.003}, "spin_in_its_sphere_in_HSE06": {"p": 0.001}, "isotropic_a_MHz": {"HSE06": 2.9, "DD-PBE0": 3.39, "r²SCAN": 3.35, "PBEsol": 3.95, "PBEsol on the mesh": 3.92}, "axial_b_MHz": {"HSE06": 0.26, "DD-PBE0": 0.33, "r²SCAN": 0.32, "PBEsol": 0.38, "PBEsol on the mesh": 0.38}, "principal_values_in_HSE06_MHz": [3.42, 2.67, 2.61], "axis_of_b_in_HSE06": "0.52 -0.57 0.63"}, {"nucleus": "⁶⁹Ga", "count": 12, "place_Å": "1.42 -7.09 -7.09", "from_the_nearest_atom_with_the_most_spin_Å": 10.12, "neighbours": "4 As at 2.45 Å", "spin_on_each_atom": {"HSE06": 0.001, "DD-PBE0": 0.001, "r²SCAN": 0.001, "PBEsol": 0.001, "PBEsol on the mesh": 0.001}, "isotropic_a_MHz": {"HSE06": 0.91, "DD-PBE0": 1.21, "r²SCAN": 1.22, "PBEsol": 1.58, "PBEsol on the mesh": 1.58}, "axial_b_MHz": {"HSE06": 0.04, "DD-PBE0": 0.06, "r²SCAN": 0.05, "PBEsol": 0.09, "PBEsol on the mesh": 0.09}, "principal_values_in_HSE06_MHz": [0.99, 0.89, 0.84]}], "agreement_between_methods": {"about": "Each is against HSE06. The overlap is 1 − Σ|s − s′|/Σ(|s| + |s′|) over all atoms, and is 1 where their spins are the same. The counts and the mean are over the shells above that have a principal value of 5 MHz or more in HSE06, and the mean is of the changes' sizes, in the principal value whose axis lies nearest to that of HSE06's largest.", "DD-PBE0": {"overlap_of_the_atoms'_spins": 0.92, "shells_with_the_same_sign_of_a": "5 of 5", "same_strongest_shell": true, "mean_change_in_the_largest_principal_value_percent": 13}, "r²SCAN": {"overlap_of_the_atoms'_spins": 0.95, "shells_with_the_same_sign_of_a": "4 of 5", "same_strongest_shell": true, "mean_change_in_the_largest_principal_value_percent": 22}, "PBEsol": {"overlap_of_the_atoms'_spins": 0.85, "shells_with_the_same_sign_of_a": "5 of 5", "same_strongest_shell": true, "mean_change_in_the_largest_principal_value_percent": 22}}, "host_crystal": {"space_group": "F-43m", "primitive_cell_Å": ["2.8340 -2.8341 0.0000", "-2.8340 0.0000 -2.8340", "2.8340 2.8341 0.0000"], "supercell_matrix": [[3, 6, 3], [3, 0, 3], [3, 0, -3]], "nearest_image_Å": 17}, "run_times": ["a rough start in PBEsol or PBEsol+U, an HSE06 relaxation, and the couplings in HSE06 and then in the three other methods, and in PBEsol on a mesh, in VASP (217 atoms): 30,292 s on 32 vCPUs (Intel Xeon)."]}